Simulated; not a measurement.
{"formula": "Ba3Cr2WO9", "space_group": "P6_3/mmc", "property": "magnetic ground state among collinear orders", "method": {"name": "r²SCAN+U (U = 1 eV on Cr and 3 eV on W)", "program": "dft", "known_error": "On oxides and halides with a U in our tests, it told rightly whether a magnet has a net moment or is an antiferromagnet in 158 of 184, missed measured ordered moments by 0.3 μB on average, and gave an order to 10 of 11 that really have none. Its competing phases and elements may have used any of our builds. Put on one zero, their energies agreed within 0.13 meV per atom in nine of ten, but about one magnetic run in fifty ended in another state."}, "notes": ["The moments are spins alone, and a site's is that within a sphere whose radius is about 0.4 of its atom's shortest bond.", "The values with spin–orbit coupling rest on a further run, with no atom moved and the spins started along c. All the others leave it out.", "In our tests on oxides, the gap in r²SCAN with a U missed measured ones by 0.5 eV on average, and was about as often too wide as too narrow."], "caution": "Some of these results are doubtful; see the notes after them.", "structure": {"cell": {"a": 5.711, "c": 14.037}, "sites": [["Ba", "2b", 0, 0, 0.25], ["Ba", "4f", "1/3", "2/3", 0.1019], ["Cr", "4f", "1/3", "2/3", 0.66], ["W", "2a", 0, 0, 0], ["O", "6h", 0.5162, 0.0324, 0.25], ["O", "12k", 0.1603, 0.3206, 0.5782]], "relaxed_in": "r²SCAN+U (U = 1 eV on Cr and 3 eV on W)", "starting_structure": "a calculated one from the Materials Project"}, "values": {"magnetic_order": "antiferromagnetic", "kind_of_order_is_decided_in_this_method": true, "net_moment_μB_per_formula_unit": 0.0, "site_moments_μB": {"Cr": [2.33, -2.33]}, "with_spin_orbit": {"sizes_of_spin_moments_μB": {"Cr": 2.33}}, "without_it_on_the_same_k_points": {"sizes_of_spin_moments_μB": {"Cr": 2.33}}, "list_of_orders": [{"order": "the ground state's order (spins opposed in all of the Cr–Cr pairs at 2.58 Å and 2/3 at 5.55 Å)", "energy_meV_per_magnetic_atom": -53}, {"order": "spins opposed in all of the Cr–Cr pairs at 2.58 Å and all at 5.55 Å", "energy_meV_per_magnetic_atom": -51}, {"order": "spins opposed in all of the Cr–Cr pairs at 2.58 Å and 1/3 at 5.55 Å", "energy_meV_per_magnetic_atom": -50}, {"order": "spins opposed in all of the Cr–Cr pairs at 2.58 Å and none at 5.55 Å", "energy_meV_per_magnetic_atom": -40}, {"order": "parallel spins", "energy_meV_per_magnetic_atom": 0}]}, "ground_state": {"method": "r²SCAN+U", "program": "dft", "energy_above_hull_meV_per_atom": 0}, "notes_on_the_results": {"notes": ["By their coarse meshes of k-points, the list's energies can be several meV off.", "Spins are opposed in all of the Cr–Cr pairs at 2.53 Å. The spins form alternating (102) layers, 1.2 to 1.4 Å apart.", "This is the lowest state found from ten collinear starts. The list's distances and energies, per Cr, are from rougher runs with fewer k-points, on the structure relaxed from parallel spins. With the two compared states relaxed and with the full k-points, this state lies 61 meV per Cr below parallel spins. The list leaves out further states, from −26 up."]}}